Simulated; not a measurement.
{"formula": "Ba4Ag", "space_group": "Fdd2", "property": "orbital make-up of the electronic states", "method": {"name": "r²SCAN, with Löwdin's projections of the states", "program": "our DFT code", "known_error": "In our tests on 61 crystals, our DFT code and VASP agreed within 0.05 eV on a centre and 1 point on a share nine times in ten, but another choice of orbitals often changes a share by 10 to 60% of itself, and typically moves a centre by 0.1 eV, or by 0.3 for an early metal's d and 0.7 for a metal's p."}, "notes": ["Our DFT code projects the states on free atoms' orbitals, made orthogonal by Löwdin's method, and our own script averages over energy, so counts and shares are approximate.", "A shell's centre is the mean energy of the middle 80% of its filled states, over all its element's atoms, and its marks are the means around their 10% and 90% points. Its count includes its share of the bonds, so a formally empty shell has one too.", "Energies are from the Fermi level, and states are counted down to −12 eV, or −17 for Ba 5p. A shell may have gaps between its marks, so its centre is a mean and needn't be a level. Weight in a distant band can pull a mark far out, and the centre too.", "Densities of states are of both spins, and are converged to about 5%, except beside narrow peaks and in dips. Those at the Fermi level are averaged over about 0.1 eV, so beside a steep edge they take in its tail.", "The rest of the states lies in shells that aren't named, such as most elements' outer s, or in no orbital, as between the atoms. Most metals' empty p shells aren't projected on, so their neighbours' counts and shares take in part of that weight.", "The empty d shell of Ba is projected on for the shares, and not for the counts.", "The d shell of Ba is wide enough to take in part of the neighbours' states, so its weight at the Fermi level can be too high.", "These states are calculated without spin–orbit coupling, which would split Ba 5p.", "The remaining notes are on the crystal's structure and ground state.", "r²SCAN can give a metal moments that are too large, or that the real one lacks, and can choose the wrong order."], "values": {"filled_shells": {"Ba 5p": {"electrons_per_atom": 6.0, "centre_eV": -14.68, "lower_mark_eV": -14.9, "upper_mark_eV": -14.5}, "Ag 4d": {"electrons_per_atom": 9.9, "centre_eV": -5.13, "lower_mark_eV": -5.2, "upper_mark_eV": -5.1}}, "states_at_the_fermi_level_per_eV_per_atom": 0.78, "mean_states_per_eV_per_atom_in_ranges_from_the_fermi_level": {"−1.5 to 0 eV": 0.87, "−0.3 to 0 eV": 1.07, "0 to 0.3 eV": 0.71, "0 to 1.5 eV": 1.67}, "shares_at_the_fermi_level_percent": {"Ba 5d": 78, "Ag 4d": 1, "the rest": 21}, "states_at_the_fermi_level_per_eV_per_atom_of_its_element": {"Ba 5d": 0.77, "Ag 4d": 0.025}}, "structure": {"cell": {"a": 15.274, "b": 16.312, "c": 9.4}, "sites": [["Ba", "16b", 0.119, 0.1661, -0.0008], ["Ba", "16b", 0.1258, 0.1676, 0.5], ["Ag", "8a", 0, 0, 0.5088]], "relaxed_in": "r²SCAN", "starting_structure": "a calculated one from the Alexandria database"}, "ground_state": {"method": "r²SCAN", "program": "our DFT code", "energy_above_hull_meV_per_atom": 4, "magnetic_order": "ferromagnetic", "kind_of_order_is_decided_in_this_method": false}, "notes_on_the_results": {"notes": ["Within 1.5 eV of the Fermi level the density of states, per eV and atom and averaged over about 0.1 eV, is highest (2.24) at +0.75 eV. Within 1.5 eV of the Fermi level it is lowest (0.56) at −1.35 eV."]}, "run_times": {"this_property": ["Our DFT code, r²SCAN single point with density of states, 2 runs (10 atoms, 5×5×5 k-mesh, 9×9×9 k-mesh for the density of states, spin-polarised): 7.9 to 9.8 min each on 16 vCPUs (AMD EPYC).", "Of these, the runs added for the analysis of the shells (methods run: r²SCAN) used 2.1 vCPU-hours.", "Of these, the runs added for the analysis of the Fermi level (methods run: r²SCAN) used 2.6 vCPU-hours.", "A calculation may also rest on runs that weren't added for it."]}}